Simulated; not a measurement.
{"capacitor": "A film of tetragonal (P4mm) BaTiO₃ (001), 16 cation planes thick, ending in TiO₂ below and BaO above, at the polar bulk's lattice, between Au(001) electrodes", "model": "It's a periodic stack at 0 K, which starts as one domain with abrupt, coherent interfaces, though the search may move their outermost anions. One slab of the electrode joins the film's top to the next image's bottom, which shorts the capacitor. The cell's area is 15.7 Å², each plane has 1 of the film's cations, and the electrodes are strained onto it. All but three planes at each face of the film move sideways as one, so in its middle the octahedra can't tilt, nor the film polarise in its plane. Each electrode is centred on the fourfold axis of a simple perovskite's cell, and the stack is held to whatever symmetry it has.", "method": "Plane-wave PAW DFT in VASP 6.6.1 at 520 eV, with 9 irreducible k-points, Gaussian smearing of 0.15 eV and no spin. For each face the learned potential PET-MAD proposed structures, from the registries that keep a simple perovskite's fourfold axis, at one orientation of the electrode. Where it found several low ones, they were ranked by three DFT steps each, in a film of 9 cation planes whose middle was held as in the bulk. The whole stack's atoms and its third cell vector were then relaxed in r²SCAN+rVV10, with PET-MAD proposing the steps. Every other method is a single point on that structure. A barrier is the distance from the Fermi level to the film's band edge, extrapolated to its outermost cations along the straight line of the electrostatic potential at its middle's atoms, whose slope is the field. In a polar (001) fluorite that line is fitted with a tail from each face, which falls to 31% a plane, so its field is the one that the middle would have without the faces' distortions. r²SCAN+rVV10's edges are those of a crystal that repeats the film's middle, on a Γ-centred mesh and without spin–orbit coupling. Each other method's edges are those, moved by its difference from r²SCAN+rVV10 in the bulk. r²SCAN+rVV10, PBEsol, LDA and RPBE, whose gaps are too small, are each self-consistent in the whole stack, as is TASK, whose gap is wider. The values with HSE06's edges keep r²SCAN+rVV10's potential and Fermi level in the stack. The polarisation is the Berry phase of the crystal that repeats the middle, and the displacement field adds the electrons' response to the film's field, by PBEsol's optical permittivity. A layer's offset is null where it lacks a fifth or more of the bulk's anions. A contact is a pair within 1.2 times the sum of its covalent radii, and isn't a bond where anions lie between two metals.", "known_errors": "These ideal interfaces miss our marks against measured ones, which are rough, oxidised and full of defects. Our 52 barriers with HSE06's edges are a mean of 0.6 eV (28%) off, counting three that we couldn't calculate as wholly wrong, and their changes between electrodes 0.47 eV (94%), with 71% of signs right. In GaN the Fermi level always came out too near the valence band, by up to 1.2 eV. In our own tests, HSE06 in the whole stack differed from its edges alone by a mean of 0.15 eV, and by up to 0.7 (25%). An electrode twice as thick moved two stacks' barriers by up to 0.07 eV (3%), and Quantum ESPRESSO matched VASP's PBEsol barriers to a mean of 0.01 eV (under 1%). The barriers' changes on switching also miss our mark. Eight are a mean of 0.7 eV (130%) from measured ones, which is worse than guessing no change. SrRuO₃'s screening length on BaTiO₃ is 2.1 and 3.4 times two measured ones. An electrode twice as thick moved two stacks' changes by 0.05 eV (14 and 10%). Faces of nearly the same energy can have very different barriers, and the search can miss a lower one. Between HfO₂, Hf₀.₅Zr₀.₅O₂ and ZrO₂ on one electrode, beyond the usual shift between those films, 30% of the barriers differed by over 0.25 eV (14% of their mean), and the worst by 2.5 eV, which can reverse the change on switching. So such a difference may come from the face that was found, and not from the film or electrode.", "numerical_checks": {"polarised_upwards": "The relaxation took 10 DFT points, and left a largest force of 0.020 eV/Å. A single point with spin ended with no moment over 0.05 µB. A finer k-mesh moves PBEsol's barriers by up to 0.143 eV (7.9% of its gap), and the voltage across the film from 0.154 to 0.165 V (by 7%).", "polarised_downwards": "The relaxation took 12 DFT points, and left a largest force of 0.020 eV/Å. A single point with spin ended with no moment over 0.05 µB. A finer k-mesh moves PBEsol's barriers by up to 0.145 eV (7.9% of its gap), and the voltage across the film from 0.176 to 0.189 V (by 8%)."}, "doubts": ["Some of these results are doubtful; see the notes after them."], "the_film's_bulk": {"lattice": "stress-free", "atoms_in_its_cell": 5, "that_cell's_r²SCAN+rVV10_edges_A": [3.965, 3.965, 4.061], "angles_deg": [90.0, 90.0, 90.0], "gaps_eV": {"r²SCAN+rVV10": 2.23, "PBEsol": 1.83, "LDA": 1.78, "RPBE": 1.91, "TASK": 2.62, "HSE06": 3.33}, "the_polar_phase's_r²SCAN+rVV10_polarisation_across_the_film_uC_per_cm2": 34.4, "its_PBEsol_optical_permittivity": 5.65}, "the_electrodes": {"crystal": "fcc Au", "face": "Au(001)", "r²SCAN+rVV10_bulk_a_b_c_A": [4.112, 4.112, 4.112], "principal_strains_to_fit_the_film_percent": [-3.6, -3.6], "atomic_planes": 5, "atoms_in_its_first_plane": {"Au": 2}}, "polarised_upwards": {"outcome": "It stays polar, with 103% of the bulk's polarisation across its middle.", "between_the_outermost_cation_planes_A": 30.39, "barriers_at_the_bottom_and_top_eV": {"HSE06's edges on r²SCAN+rVV10's line-up": {"for_electrons": [0.6, 0.76], "for_holes": [2.74, 2.58]}, "r²SCAN+rVV10": {"for_electrons": [0.2, 0.37], "for_holes": [2.03, 1.86]}, "PBEsol": {"for_electrons": [0.11, 0.27], "for_holes": [1.72, 1.56]}, "LDA": {"for_electrons": [0.06, 0.19], "for_holes": [1.72, 1.6]}, "RPBE": {"for_electrons": [0.14, 0.25], "for_holes": [1.78, 1.67]}, "TASK": {"for_electrons": [0.34, 0.48], "for_holes": [2.29, 2.14]}, "PBEsol_on_a_finer_k-mesh": {"for_electrons": [0.24, 0.41], "for_holes": [1.58, 1.42]}}, "upward_field_in_the_film_MV_per_cm": {"r²SCAN+rVV10": 0.5, "PBEsol": 0.5, "LDA": 0.4, "RPBE": 0.4, "TASK": 0.5}, "r²SCAN+rVV10_in_the_middle": {"upward_polarisation_of_its_structure_at_no_field_uC_per_cm2": 35.3, "upward_displacement_field_uC_per_cm2": 35.6, "strain_across_the_film_percent": 0.0}, "r²SCAN+rVV10_cation_planes_from_the_bottom": {"height_A": [0.0, 1.9, 4.04, 5.99, 8.09, 10.06, 12.16, 14.12, 16.22, 18.18, 20.28, 22.24, 24.34, 26.31, 28.43, 30.39], "cations'_offset_above_their_layer's_anions_A": [0.13, 0.09, 0.15, 0.13, 0.15, 0.13, 0.15, 0.13, 0.15, 0.13, 0.15, 0.13, 0.14, 0.14, 0.13, 0.16], "that_offset_in_the_bulk_A": [0.14, 0.13, 0.14, 0.13, 0.14, 0.13, 0.14, 0.13, 0.14, 0.13, 0.14, 0.13, 0.14, 0.13, 0.14, 0.13], "states_at_the_Fermi_level_per_eV_and_cation": [0.052, 0.0036, 0.0048, 6e-05, 0.00032, 2.1e-06, 2.8e-05, 2.1e-07, 7.8e-06, 1.7e-07, 5.6e-05, 3.8e-06, 0.00066, 0.00021, 0.0087, 0.02], "cations'_mean_Bader_charge_e": [2.24, 1.57, 2.29, 1.56, 2.3, 1.56, 2.3, 1.56, 2.3, 1.56, 2.3, 1.56, 2.29, 1.57, 2.28, 1.56]}, "r²SCAN+rVV10_interfaces": {"bottom": {"outermost_cations_to_the_electrode's_first_plane_A": 2.52, "that_plane's_buckling_A": 0.0, "outermost_non-metals'_heights_beyond_those_cations_A": {"O": [0.13, 0.14]}, "contacts_from_the_film_to_the_electrode": [{"pair": "O–Au", "per_nm2": 12.7, "shortest_and_mean_A": [2.38, 2.39]}, {"pair": "Ti–Au", "per_nm2": 25.4, "shortest_and_mean_A": [3.21, 3.21]}], "Bader_charge_of_the_electrode's_nearer_half_e_per_nm2": 0.73, "outermost_non-metals'_mean_Bader_charges_e": {"O": -1.2}, "search": "PET-MAD relaxed 4 structures, and DFT tried 2. In J/m² over the chosen one, as the mean of both polarities, they had 0.00, 0.26 in r²SCAN+rVV10, roughly, and 0.00, 0.20 on PET-MAD."}, "top": {"outermost_cations_to_the_electrode's_first_plane_A": 3.2, "that_plane's_buckling_A": 0.13, "outermost_non-metals'_heights_beyond_those_cations_A": {"O": [-0.16]}, "contacts_from_the_film_to_the_electrode": [{"pair": "Ba–Au", "per_nm2": 31.8, "shortest_and_mean_A": [3.26, 4.02]}], "Bader_charge_of_the_electrode's_nearer_half_e_per_nm2": -1.74, "outermost_non-metals'_mean_Bader_charges_e": {"O": -1.24}, "search": "PET-MAD relaxed 4 structures, and DFT tried 2. In J/m² over the chosen one, as the mean of both polarities, they had 0.15, 0.00 in r²SCAN+rVV10, roughly, and -0.05, 0.00 on PET-MAD."}}, "r²SCAN+rVV10_structure": {"formula": "Ti8O24Ba8Au10", "cell_A": [[3.965, 0.0, 0.0], [0.0, 3.965, 0.0], [0.0, 1.983, 44.807]], "atoms_x_y_z_A": "Au 3.97 3.97 -4.68; Au 1.98 1.98 -4.66; Au 1.98 3.97 -2.52; Au 3.97 1.98 -2.52; O 3.97 1.98 -0.14; O 1.98 3.97 -0.13; Ti 1.98 1.98 0.00; O 1.98 1.98 1.80; Ba 3.97 3.97 1.90; O 1.98 3.97 3.88; O 3.97 1.98 3.88; Ti 1.98 1.98 4.04; O 1.98 1.98 5.86; Ba 3.97 3.97 5.99; O 1.98 3.97 7.95; O 3.97 1.98 7.95; Ti 1.98 1.98 8.09; O 1.98 1.98 9.93; Ba 3.97 0.00 10.06; O 1.98 3.97 12.01; O 3.97 1.98 12.01; Ti 1.98 1.98 12.16; O 1.98 1.98 13.99; Ba 3.97 0.00 14.12; O 1.98 3.97 16.07; O 3.97 1.98 16.07; Ti 1.98 1.98 16.22; O 1.98 1.98 18.05; Ba 3.97 3.97 18.18; O 1.98 3.97 20.13; O 3.97 1.98 20.13; Ti 1.98 1.98 20.28; O 1.98 1.98 22.11; Ba 3.97 0.00 22.24; O 1.98 3.97 24.20; O 3.97 1.98 24.20; Ti 1.98 1.98 24.34; O 1.98 1.98 26.17; Ba 3.97 3.97 26.31; O 1.98 0.00 28.29; O 3.97 1.98 28.29; Ti 1.98 1.98 28.43; O 1.98 1.98 30.22; Ba 3.97 3.97 30.39; Au 1.98 1.98 33.52; Au 3.97 3.97 33.65; Au 1.98 0.00 35.79; Au 3.97 1.98 35.79; Au 1.98 1.98 37.95; Au 3.97 3.97 37.95"}}, "polarised_downwards": {"outcome": "Its polarisation reversed.", "between_the_outermost_cation_planes_A": 30.38, "barriers_at_the_bottom_and_top_eV": {"HSE06's edges on r²SCAN+rVV10's line-up": {"for_electrons": [0.59, 0.78], "for_holes": [2.75, 2.56]}, "r²SCAN+rVV10": {"for_electrons": [0.2, 0.39], "for_holes": [2.03, 1.84]}, "PBEsol": {"for_electrons": [0.11, 0.28], "for_holes": [1.72, 1.55]}, "LDA": {"for_electrons": [0.05, 0.2], "for_holes": [1.73, 1.58]}, "RPBE": {"for_electrons": [0.13, 0.26], "for_holes": [1.78, 1.65]}, "TASK": {"for_electrons": [0.33, 0.5], "for_holes": [2.3, 2.13]}, "PBEsol_on_a_finer_k-mesh": {"for_electrons": [0.24, 0.43], "for_holes": [1.59, 1.4]}}, "upward_field_in_the_film_MV_per_cm": {"r²SCAN+rVV10": 0.6, "PBEsol": 0.6, "LDA": 0.5, "RPBE": 0.4, "TASK": 0.6}, "r²SCAN+rVV10_in_the_middle": {"upward_polarisation_of_its_structure_at_no_field_uC_per_cm2": 35.2, "upward_displacement_field_uC_per_cm2": 35.5, "strain_across_the_film_percent": -0.1}, "r²SCAN+rVV10_cation_planes_from_the_bottom": {"height_A": [0.0, 1.9, 4.03, 5.98, 8.08, 10.05, 12.14, 14.11, 16.2, 18.16, 20.26, 22.23, 24.33, 26.29, 28.41, 30.38], "cations'_offset_above_their_layer's_anions_A": [0.13, 0.09, 0.15, 0.13, 0.15, 0.13, 0.15, 0.13, 0.15, 0.13, 0.15, 0.13, 0.14, 0.14, 0.13, 0.17], "that_offset_in_the_bulk_A": [-0.14, -0.13, -0.14, -0.13, -0.14, -0.13, -0.14, -0.13, -0.14, -0.13, -0.14, -0.13, -0.14, -0.13, -0.14, -0.13], "states_at_the_Fermi_level_per_eV_and_cation": [0.054, 0.0036, 0.0049, 6.2e-05, 0.00033, 2.2e-06, 2.9e-05, 2.2e-07, 7.7e-06, 1.7e-07, 5.5e-05, 3.8e-06, 0.00065, 0.00021, 0.0086, 0.02], "cations'_mean_Bader_charge_e": [2.24, 1.57, 2.29, 1.56, 2.3, 1.56, 2.3, 1.56, 2.3, 1.56, 2.3, 1.56, 2.29, 1.57, 2.28, 1.56]}, "r²SCAN+rVV10_interfaces": {"bottom": {"outermost_cations_to_the_electrode's_first_plane_A": 2.52, "that_plane's_buckling_A": 0.0, "outermost_non-metals'_heights_beyond_those_cations_A": {"O": [0.13, 0.14]}, "contacts_from_the_film_to_the_electrode": [{"pair": "O–Au", "per_nm2": 12.7, "shortest_and_mean_A": [2.38, 2.38]}, {"pair": "Ti–Au", "per_nm2": 25.4, "shortest_and_mean_A": [3.2, 3.2]}], "Bader_charge_of_the_electrode's_nearer_half_e_per_nm2": 0.73, "outermost_non-metals'_mean_Bader_charges_e": {"O": -1.2}, "search": "PET-MAD relaxed 4 structures, and DFT tried 2. In J/m² over the chosen one, as the mean of both polarities, they had 0.00, 0.26 in r²SCAN+rVV10, roughly, and 0.00, 0.20 on PET-MAD."}, "top": {"outermost_cations_to_the_electrode's_first_plane_A": 3.21, "that_plane's_buckling_A": 0.12, "outermost_non-metals'_heights_beyond_those_cations_A": {"O": [-0.17]}, "contacts_from_the_film_to_the_electrode": [{"pair": "Ba–Au", "per_nm2": 6.4, "shortest_and_mean_A": [3.27, 3.27]}], "Bader_charge_of_the_electrode's_nearer_half_e_per_nm2": -1.74, "outermost_non-metals'_mean_Bader_charges_e": {"O": -1.24}, "search": "PET-MAD relaxed 4 structures, and DFT tried 2. In J/m² over the chosen one, as the mean of both polarities, they had 0.15, 0.00 in r²SCAN+rVV10, roughly, and -0.05, 0.00 on PET-MAD."}}, "r²SCAN+rVV10_structure": {"formula": "Ba8O24Ti8Au10", "cell_A": [[3.965, 0.0, 0.0], [0.0, 3.965, 0.0], [0.0, -1.983, 44.807]], "atoms_x_y_z_A": "Au 1.98 0.00 -6.85; Au 0.00 1.98 -6.84; Au 0.00 0.00 -4.67; Au 1.98 1.98 -4.64; Au 1.98 0.00 -2.52; Au 0.00 1.98 -2.52; O 0.00 1.98 -0.14; O 1.98 0.00 -0.13; Ti 1.98 1.98 0.00; O 1.98 1.98 1.80; Ba 0.00 0.00 1.90; O 1.98 0.00 3.88; O 0.00 1.98 3.88; Ti 1.98 1.98 4.03; O 1.98 1.98 5.86; Ba 0.00 0.00 5.98; O 1.98 0.00 7.94; O 0.00 1.98 7.94; Ti 1.98 1.98 8.08; O 1.98 1.98 9.92; Ba 0.00 0.00 10.05; O 1.98 0.00 12.00; O 0.00 1.98 12.00; Ti 1.98 1.98 12.14; O 1.98 1.98 13.97; Ba 0.00 0.00 14.11; O 1.98 0.00 16.06; O 0.00 1.98 16.06; Ti 1.98 1.98 16.20; O 1.98 1.98 18.03; Ba 0.00 0.00 18.16; O 1.98 0.00 20.12; O 0.00 1.98 20.12; Ti 1.98 1.98 20.26; O 1.98 1.98 22.09; Ba 0.00 0.00 22.23; O 1.98 0.00 24.18; O 0.00 1.98 24.18; Ti 1.98 1.98 24.33; O 1.98 1.98 26.15; Ba 0.00 0.00 26.29; O 1.98 0.00 28.28; O 0.00 1.98 28.28; Ti 1.98 1.98 28.41; O 1.98 1.98 30.21; Ba 0.00 0.00 30.38; Au 1.98 1.98 33.53; Au 0.00 0.00 33.65; Au 0.00 1.98 35.79; Au 1.98 0.00 35.80"}}, "notes_on_the_results": {"doubts": ["With the film polarised upwards, a finer k-mesh moves PBEsol's barriers by up to 0.143 eV (7.9% of its gap), and the voltage across the film from 0.154 to 0.165 V (by 7%).", "With the film polarised upwards, in r²SCAN+rVV10 a band edge at a face is within 0.3 eV of the Fermi level or past it, so carriers may spill into the film and screen it more than they would with the true gap.", "With the film polarised downwards, it didn't keep its starting state throughout. Its polarisation reversed.", "With the film polarised downwards, a finer k-mesh moves PBEsol's barriers by up to 0.145 eV (7.9% of its gap), and the voltage across the film from 0.176 to 0.189 V (by 8%).", "With the film polarised downwards, in r²SCAN+rVV10 a band edge at a face is within 0.3 eV of the Fermi level or past it, so carriers may spill into the film and screen it more than they would with the true gap."]}, "run_times": ["r²SCAN+rVV10 relaxation of the film's bulk crystal in VASP (5 atoms): 494 s on 32 vCPUs (AMD EPYC).", "r²SCAN+rVV10, PBEsol, LDA, RPBE, TASK band edges of the film's bulk crystal in VASP (5 atoms): 51 s on 32 vCPUs (AMD EPYC).", "HSE06 band edges of the film's bulk crystal in VASP (5 atoms): 881 s on 32 vCPUs (AMD EPYC).", "r²SCAN+rVV10 Berry phases and PBEsol optical permittivity of the film's bulk crystal in VASP (5 atoms): 1,003 s on 32 vCPUs (AMD EPYC).", "r²SCAN+rVV10 relaxation of an electrode's bulk crystal in VASP (4 atoms): 206 s on 16 vCPUs (AMD EPYC).", "search for an interface's structure with the learned potential PET-MAD, 4 runs (27 to 28 atoms): 23 to 27 s each on 8 vCPUs (AMD EPYC).", "first relaxation of a capacitor with the learned potential PET-MAD, 6 runs (32 to 50 atoms): 10 to 20 s each on 8 vCPUs (AMD EPYC).", "r²SCAN+rVV10 relaxation of a capacitor in VASP, with steps from PET-MAD, 7 runs (32 to 50 atoms): 854 to 3,234 s each on 32 vCPUs (AMD EPYC, Intel Xeon).", "r²SCAN+rVV10 single point of a capacitor in VASP, with Bader charges by critic2, 2 runs (50 atoms): 456 to 548 s each on 32 vCPUs (Intel Xeon).", "PBEsol, LDA, RPBE single points of a capacitor in VASP, 2 runs (50 atoms): 408 to 509 s each on 32 vCPUs (AMD EPYC).", "PBEsol single point of a capacitor in VASP, 2 runs (50 atoms): 260 to 265 s each on 32 vCPUs (AMD EPYC).", "r²SCAN+rVV10 single point of a capacitor with spin in VASP, 2 runs (50 atoms): 1,021 to 1,572 s each on 32 vCPUs (AMD EPYC).", "TASK single point of a capacitor in VASP, 2 runs (50 atoms): 496 to 556 s each on 32 vCPUs (AMD EPYC).", "r²SCAN+rVV10 band edges and Berry phase of a crystal that repeats the film's middle in VASP, 2 runs (5 atoms): 95 to 99 s each on 32 vCPUs (AMD EPYC)."]}